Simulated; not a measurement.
{"material": "amorphous SiO₂/largely crystalline HfO₂ with an oxide layer of 50% Be and 50% Nb", "family": "dipole layers between amorphous silica and largely crystalline hafnia", "design": {"dopant": "Nb", "codopant": "Be", "share": 50}, "added_cations_1e14_per_cm2": {"Be": 3.63, "Nb": 3.63}, "method": "Learned potentials made this structure. NEP89 quenched the two films, and PET-MAD relaxed them, and then, with every mass set to 25 u, melted the middle of the stack at 5000 K, held it at 3200 K for 4.5 ps, cooled it to 1400 K in 9 ps and then to 100 K, and relaxed it. r²SCAN at 500 eV (PAW, Γ point, dipole correction) then relaxed it for up to 12 steps, towards 0.12 eV/Å. Atoms tagged 0 stayed where the potentials put them, and those tagged 2 moved as one body. The undoped stacks' and crystalline oxides' values were calculated beforehand in the DFT code, with the same PAW files. A threshold shift is the vacuum step of a blank, which is the same stack with a layer of HfO₂, less this stack's.", "check_against_measurements": "This method missed its check: for six elements, differences between mean shifts were 0.32 V off, where 0.25 was allowed and predicting no change gives 0.44. That supports a large change's direction, and not its size. The other quantities are unchecked. No measured shift was compared for Be. No measured shift was compared for Nb.", "limits": "There is no silicon channel, gate metal or fixed charge, and the layer was put at the interface by hand. The potentials have no explicit long-range electrostatics. PET-MAD's energies favour large dipoles more than r²SCAN's do, so it probably exaggerates differences between layers. The slab's free faces can set its gap. The melt's height is fixed by an assumed volume for each oxide, which the added thickness mostly repeats.", "note": "This is one small glass. Its step scatters from glass to glass by 0.6 to 1.2 V, depending on the layer, so only the mean of many is a prediction. A state's shares are as the DFT code divides it among the atoms, and another division would give other shares.", "zero_of_the_shifts": "The blank only adds HfO₂ to HfO₂, which should shift nothing, yet its vacuum step lies 0.26 ± 0.05 V from that of the stack with no layer, for an unknown cause. So the zero of these shifts is unsure by about that much, and those from the blank were mostly more negative than the measured ones. This layer's mean shift is negative from the blank and positive from the stack with no layer, so the calculation doesn't show which way it moves a threshold.", "threshold_shift_of_all_cells_V": {"mean": -0.103, "standard_error": 0.074, "cells": 126, "mean_from_the_stack_with_no_layer": 0.166}, "r2SCAN": {"vacuum_step_hafnia_less_silica_eV": -1.84, "slab_gap_eV": 3.473, "highest_filled_state_shares": {"Si": 0.04, "O": 0.94, "Hf": 0.0, "Be": 0.02, "Nb": 0.0}, "lowest_empty_state_shares": {"Si": 0.01, "O": 0.33, "Hf": 0.05, "Be": 0.0, "Nb": 0.6}, "threshold_shift_V": 0.312, "largest_force_left_eV_per_angstrom": 0.102, "dopants": {"Be": {"effective_coordination_number": 2.86, "oxygen_bond_angstrom": 1.55, "share_of_its_oxygens_on_Si": 0.7, "share_of_its_oxygens_on_Hf": 0.2}, "Nb": {"effective_coordination_number": 4.63, "oxygen_bond_angstrom": 1.912, "share_of_its_oxygens_on_Si": 0.31, "share_of_its_oxygens_on_Hf": 0.56}}, "Si_O_Si_bridges": 40, "oxygens_on_one_Si": 15, "O_O_bonds": 0}, "structure_from_the_learned_potentials": {"cell_angstrom": [10.5, 10.5, 29.0], "elements": "Si O O O O O O O O O Si O Si O O Si Si Si O O O O Si O O O O O Si O O Si O O O Si Si O O O O O O O O Si O Si O O Si Si Si O Si Si Si Si O O Si O O Si O O O Si O O Si O O O Hf Hf Hf O O Hf Hf O O O O Hf O O O Hf O O Hf O O O Hf O O Hf Hf Hf O Hf O O O O Hf O Hf O O O Hf Hf O O O O Hf O Hf O Hf O O O O Hf O O O O O O O Hf O O O O Hf Hf Be O Be O O Nb O O O Nb Be Be O O O Nb O O Nb O O O", "tags": "1011111110001011000010010010010011111100010010001011111110001100110001112112111111112222111212121212212112212222211121222121221212221121112112221111111111111111111111", "positions_angstrom": [[5.64, 4.565, 12.223], [1.604, 3.578, 8.768], [9.03, 1.793, 9.536], [2.924, 2.324, 13.153], [9.4, 6.968, 12.041], [8.095, 10.028, 10.277], [7.509, 0.77, 15.151], [5.198, 5.405, 10.93], [6.764, 0.877, 12.578], [5.848, 6.997, 9.131], [1.526, 3.075, 7.235], [8.261, 9.441, 5.504], [6.458, 1.494, 14.1], [1.726, 1.472, 7.17], [0.362, 5.501, 10.264], [2.33, 8.846, 13.575], [8.939, 3.014, 6.15], [4.393, 4.19, 7.177], [9.164, 0.213, 7.627], [5.529, 4.785, 6.119], [3.047, 10.24, 13.202], [5.599, 0.946, 6.332], [9.341, 0.075, 6.009], [0.764, 8.808, 13.671], [7.541, 5.536, 7.688], [2.897, 3.779, 6.571], [1.701, 4.528, 13.839], [0.413, 10.182, 5.747], [8.28, 0.438, 8.947], [4.648, 5.921, 15.645], [4.138, 5.215, 8.41], [7.196, 8.347, 6.136], [0.34, 2.915, 11.002], [9.159, 7.768, 14.844], [4.717, 1.082, 10.614], [10.073, 1.518, 10.753], [1.15, 9.493, 9.586], [6.866, 5.423, 12.89], [1.435, 9.415, 7.987], [3.192, 10.084, 6.099], [8.231, 4.339, 5.447], [9.373, 0.973, 12.071], [5.116, 2.912, 7.873], [6.744, 0.899, 8.662], [8.585, 6.785, 9.689], [7.1, 5.345, 6.129], [7.702, 2.66, 7.174], [7.386, 6.855, 8.632], [2.73, 9.512, 10.24], [7.171, 6.848, 5.448], [1.193, 4.08, 10.289], [4.638, 6.077, 9.63], [3.307, 1.072, 14.117], [6.016, 3.124, 11.736], [4.426, 10.22, 9.931], [9.976, 6.845, 10.509], [7.902, 0.404, 16.649], [1.708, 10.411, 6.731], [7.702, 8.119, 7.665], [9.097, 1.572, 5.358], [2.833, 3.912, 12.861], [4.923, 8.943, 10.833], [4.488, 10.1, 8.328], [6.295, 1.896, 7.471], [0.402, 8.154, 10.105], [0.603, 0.382, 10.112], [5.653, 8.899, 6.154], [4.717, 10.113, 6.719], [10.487, 3.394, 6.661], [2.482, 4.242, 11.283], [3.488, 8.193, 11.008], [3.339, 6.975, 9.995], [4.737, 5.934, 23.642], [9.866, 5.674, 16.319], [6.037, 4.394, 15.864], [6.176, 9.437, 22.115], [10.474, 2.604, 18.281], [0.037, 3.004, 16.114], [3.727, 5.866, 19.499], [7.85, 0.762, 19.563], [2.7, 7.615, 19.55], [6.628, 0.627, 17.752], [1.179, 0.726, 17.898], [4.494, 3.381, 16.677], [2.296, 5.936, 23.59], [0.926, 2.436, 22.11], [9.988, 9.436, 23.641], [5.061, 0.687, 21.824], [1.404, 7.73, 17.954], [5.212, 9.322, 18.135], [8.982, 9.638, 19.523], [10.31, 7.686, 21.827], [2.573, 0.628, 19.456], [5.062, 7.685, 21.828], [6.898, 7.854, 13.957], [10.312, 4.187, 21.826], [10.468, 9.233, 18.144], [2.296, 2.436, 23.583], [7.273, 6.047, 15.769], [8.842, 4.184, 23.219], [6.179, 2.436, 22.12], [7.709, 4.089, 19.467], [9.988, 5.935, 23.641], [7.767, 7.782, 19.514], [3.744, 9.356, 19.72], [5.062, 4.185, 21.827], [2.337, 0.684, 21.628], [9.0, 2.36, 19.774], [0.927, 5.937, 22.115], [2.296, 9.44, 23.588], [3.589, 4.184, 23.216], [7.547, 2.439, 23.597], [7.59, 4.181, 21.634], [9.011, 1.165, 17.561], [5.148, 2.273, 18.104], [0.33, 5.92, 18.003], [7.589, 0.691, 21.634], [4.058, 0.557, 17.947], [7.588, 7.686, 21.634], [4.737, 9.435, 23.639], [3.59, 0.684, 23.213], [9.466, 4.48, 18.649], [6.176, 5.935, 22.117], [1.424, 4.095, 18.083], [3.591, 7.684, 23.217], [7.546, 9.439, 23.588], [6.437, 9.488, 19.914], [2.339, 4.187, 21.629], [1.186, 9.473, 19.888], [8.841, 7.685, 23.217], [9.99, 2.434, 23.639], [10.31, 0.685, 21.823], [9.469, 7.388, 18.536], [6.791, 3.714, 17.683], [4.737, 2.433, 23.642], [6.401, 2.388, 19.914], [6.629, 7.758, 17.943], [2.64, 4.253, 19.624], [7.547, 5.937, 23.59], [1.197, 2.339, 19.972], [3.724, 2.543, 19.495], [2.339, 7.685, 21.633], [0.926, 9.436, 22.114], [8.842, 0.685, 23.218], [5.781, 1.684, 11.53], [2.402, 0.954, 15.42], [10.395, 8.771, 14.902], [3.893, 7.802, 17.741], [9.36, 4.914, 13.94], [8.334, 6.499, 13.523], [6.621, 3.065, 14.525], [2.872, 7.82, 12.41], [1.186, 5.966, 19.999], [7.175, 7.973, 15.814], [1.386, 0.33, 16.302], [8.069, 0.297, 11.693], [5.691, 9.082, 16.101], [4.308, 4.554, 13.187], [0.409, 9.602, 16.158], [3.256, 6.912, 16.185], [4.912, 1.13, 14.429], [2.991, 8.247, 14.951], [0.263, 4.55, 15.159], [8.368, 9.36, 16.751], [1.792, 5.774, 16.23], [6.981, 5.914, 19.962]]}, "structure_after_r2SCAN": {"cell_angstrom": [10.5, 10.5, 29.0], "elements": "Si O O O O O O O O O Si O Si O O Si Si Si O O O O Si O O O O O Si O O Si O O O Si Si O O O O O O O O Si O Si O O Si Si Si O Si Si Si Si O O Si O O Si O O O Si O O Si O O O Hf Hf Hf O O Hf Hf O O O O Hf O O O Hf O O Hf O O O Hf O O Hf Hf Hf O Hf O O O O Hf O Hf O O O Hf Hf O O O O Hf O Hf O Hf O O O O Hf O O O O O O O Hf O O O O Hf Hf Be O Be O O Nb O O O Nb Be Be O O O Nb O O Nb O O O", "tags": "1011111110001011000010010010010011111100010010001011111110001100110001112112111111112222111212121212212112212222211121222121221212221121112112221111111111111111111111", "positions_angstrom": [[5.76, 4.394, 12.109], [1.604, 3.578, 8.768], [9.047, 1.769, 9.562], [3.079, 2.151, 13.066], [9.463, 6.851, 12.021], [8.116, 9.976, 10.235], [7.64, 0.53, 15.053], [5.294, 5.274, 10.855], [6.806, 0.7, 12.511], [5.848, 6.997, 9.131], [1.526, 3.075, 7.235], [8.261, 9.441, 5.504], [6.559, 1.274, 14.045], [1.726, 1.472, 7.17], [0.416, 5.457, 10.258], [2.38, 8.711, 13.534], [8.939, 3.014, 6.15], [4.393, 4.19, 7.177], [9.164, 0.213, 7.627], [5.529, 4.785, 6.119], [3.145, 10.075, 13.146], [5.599, 0.946, 6.332], [9.341, 0.075, 6.009], [0.812, 8.737, 13.584], [7.541, 5.536, 7.688], [2.897, 3.779, 6.571], [1.851, 4.342, 13.765], [0.413, 10.182, 5.747], [8.28, 0.438, 8.947], [4.797, 5.756, 15.563], [4.138, 5.215, 8.41], [7.196, 8.347, 6.136], [0.374, 2.874, 11.021], [9.257, 7.593, 14.78], [4.685, 1.011, 10.632], [10.106, 1.479, 10.761], [1.154, 9.455, 9.581], [6.996, 5.209, 12.797], [1.435, 9.415, 7.987], [3.192, 10.084, 6.099], [8.231, 4.339, 5.447], [9.407, 0.891, 12.061], [5.116, 2.912, 7.873], [6.744, 0.899, 8.662], [8.608, 6.752, 9.671], [7.1, 5.345, 6.129], [7.702, 2.66, 7.174], [7.386, 6.855, 8.632], [2.735, 9.434, 10.232], [7.171, 6.848, 5.448], [1.231, 4.031, 10.294], [4.681, 6.03, 9.629], [3.421, 0.906, 14.051], [6.162, 2.969, 11.607], [4.406, 10.157, 9.93], [10.007, 6.788, 10.48], [8.071, 0.172, 16.545], [1.708, 10.411, 6.731], [7.702, 8.119, 7.665], [9.097, 1.572, 5.358], [2.973, 3.738, 12.776], [4.931, 8.885, 10.826], [4.488, 10.1, 8.328], [6.295, 1.896, 7.471], [0.412, 8.11, 10.087], [0.643, 0.355, 10.111], [5.653, 8.899, 6.154], [4.717, 10.113, 6.719], [10.487, 3.394, 6.661], [2.569, 4.124, 11.232], [3.509, 8.12, 11.0], [3.375, 6.892, 10.012], [4.984, 5.657, 23.523], [10.06, 5.468, 16.198], [6.168, 4.193, 15.778], [6.423, 9.16, 21.996], [10.668, 2.348, 18.174], [0.178, 2.768, 16.032], [3.928, 5.6, 19.348], [8.062, 0.506, 19.447], [2.907, 7.358, 19.426], [6.81, 0.395, 17.652], [1.362, 0.472, 17.811], [4.637, 3.179, 16.616], [2.543, 5.659, 23.472], [1.173, 2.159, 21.991], [10.235, 9.159, 23.523], [5.308, 0.41, 21.705], [1.615, 7.462, 17.804], [5.409, 9.07, 18.026], [9.194, 9.383, 19.412], [10.557, 7.409, 21.708], [2.786, 0.369, 19.341], [5.309, 7.408, 21.71], [6.987, 7.609, 13.893], [10.559, 3.91, 21.707], [10.665, 8.955, 18.044], [2.543, 2.16, 23.464], [7.463, 5.799, 15.63], [9.089, 3.908, 23.1], [6.426, 2.159, 22.001], [7.904, 3.823, 19.339], [10.235, 5.659, 23.523], [7.962, 7.517, 19.384], [3.954, 9.1, 19.623], [5.308, 3.908, 21.709], [2.584, 0.407, 21.509], [9.212, 2.103, 19.673], [1.174, 5.66, 21.997], [2.543, 9.163, 23.47], [3.836, 3.907, 23.097], [7.794, 2.162, 23.479], [7.836, 3.905, 21.516], [9.183, 0.946, 17.439], [5.336, 2.027, 17.984], [0.528, 5.642, 17.888], [7.836, 0.414, 21.516], [4.246, 0.304, 17.839], [7.835, 7.409, 21.515], [4.984, 9.158, 23.52], [3.837, 0.407, 23.095], [9.648, 4.222, 18.516], [6.423, 5.658, 21.999], [1.615, 3.825, 17.986], [3.838, 7.407, 23.098], [7.793, 9.162, 23.47], [6.657, 9.217, 19.796], [2.586, 3.911, 21.51], [1.406, 9.185, 19.77], [9.088, 7.408, 23.099], [10.237, 2.158, 23.52], [10.557, 0.408, 21.705], [9.672, 7.122, 18.435], [6.964, 3.48, 17.567], [4.984, 2.156, 23.523], [6.616, 2.119, 19.798], [6.811, 7.472, 17.818], [2.852, 3.986, 19.502], [7.794, 5.66, 23.472], [1.42, 2.074, 19.865], [3.944, 2.283, 19.395], [2.586, 7.409, 21.514], [1.173, 9.159, 21.995], [9.089, 0.408, 23.099], [5.832, 1.537, 11.477], [2.5, 0.8, 15.342], [10.462, 8.612, 14.815], [4.088, 7.566, 17.641], [9.51, 4.697, 13.833], [8.433, 6.262, 13.478], [6.736, 2.84, 14.469], [2.891, 7.675, 12.378], [1.407, 5.703, 19.879], [7.339, 7.743, 15.731], [1.503, 0.131, 16.213], [8.125, 0.188, 11.655], [5.872, 8.888, 16.013], [4.452, 4.366, 13.108], [0.531, 9.4, 16.074], [3.373, 6.71, 16.097], [5.017, 0.923, 14.409], [3.012, 8.075, 14.908], [0.408, 4.297, 15.051], [8.523, 9.13, 16.693], [1.984, 5.487, 16.146], [7.191, 5.648, 19.85]]}, "run_times": ["melt and quench of 2 cells with the learned potential PET-MAD, 64 runs (166 atoms): 3,505 to 8,430 s each on 4 vCPUs (AMD EPYC).", "r²SCAN relaxation, 128 runs (166 atoms): 115 to 928 s each on 16 vCPUs (AMD EPYC, Intel Xeon).", "HSE06 single point, 4 runs (166 atoms): 408 to 660 s each on 16 vCPUs (AMD EPYC, Intel Xeon)."]}